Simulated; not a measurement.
{"film": "amorphous InGaZnO₄", "defect": "an oxygen vacancy", "method": "Plane-wave PAW DFT in VASP 6.6.1, with the potentials In_d, Ga_d_GW, Zn, O and H, at 450 eV, in a periodic amorphous cell of about 72 metal atoms, made self-consistent at the one k-point (¼, ¼, ¼). Each run begins with a rough one in PBEsol, which in a charged cell gives a BRMIX warning, as it starts from neutral atoms. Every run is a single point at a structure that r²SCAN relaxed in our DFT code, in a cell that a learned potential had quenched. A defect's structure is a minimum from a search about one site. It needn't be the lowest there, nor its charge the stable one. The cell has one defect for about 100 O, and a uniform background cancels any charge. Its O are matched to the perfect film's by the least movement, which also names any vacant site, and a distance from the defect is from the nearest of that site and its H. r²SCAN and LAK are meta-GGAs, and HSE06 is a screened hybrid. A quadrupole coupling, as NMR sees it, is C_Q = eQV_zz/h, where V_zz is the largest principal value in size of the electric field gradient at the nucleus, with the atoms at rest and no spin. η is that tensor's asymmetry, from 0 to 1, and near 1 the sign of C_Q means little. Q is 2.85783 for ²H, −25.58 for ¹⁷O, 772 for ¹¹⁵In, 107 for ⁷¹Ga and 122 for ⁶⁷Zn, in mb (Pyykkö, Mol. Phys. 116, 1328, 2018), the last good to 8%. The cores are frozen, so their polarisation is left out. The atoms described are any H, any hydroxyl's O, the nearest metal to any H on metal and, where electrons are trapped, the nearby metal or pair of metals whose spheres gain most s electrons in r²SCAN. Beside an H, those must also match the metals that hold the electrons in our DFT code. If that leaves no O or no metal, the most changed one is added, which is that within 4 Å whose 1s level the defect moves most, up or down. In, Ga and Zn count as bonded to O within 2.65, 2.35 and 2.5 Å, and to H within 2.45, 2.2 and 2.25, and H to O within 1.3.", "film's_making": "The film is modelled by 8 cubic, periodic and stoichiometric cells of 168 atoms, with no surface and no hydrogen of their own. A learned potential cooled each from a melt, at 10 K/ps from 1,900 to 700 K, at no pressure. r²SCAN relaxed the cells to zero pressure, though a cube keeps a shear stress of about 1 GPa, and aged them: it put a vacancy (neutral, and +2) or a proton at each O, or a hydride beside each metal atom, relaxed, undid that and relaxed again, and kept any form that was over 0.04 eV lower with no O–O or metal–metal bond. A wider search can still find lower ones. A sputtered or ALD film isn't made so, and its structure may differ.", "known_errors": "Against PySCF's r²SCAN with all electrons in 11 small molecules, the gradients at In, Ga and Zn were on average 10 to 12% too small with the usual potentials, and 2 to 4% with semicore ones, which free the next s and p shells. With either they were about 4% too small at O, and 3% too large at H. In four cells of amorphous InGaZnO₄, semicore potentials raised In's by 10%, Ga's by 9% and Zn's by 4%. No value here is corrected for that. In five defects' cells with the usual potentials, a cutoff of 600 eV or four k-points moved an element's in r²SCAN by under 1% on average. No larger cell was tried, and no second code has repeated a film.", "lab_check": "Against seven measured couplings of Zn, Ga and O in crystalline oxides and hydroxides, r²SCAN's median miss was 20%, which misses our bar of 15%, LAK's 20% and HSE06's 18%. r²SCAN's were 20 to 26% too small at three Ga, 43% at the one Zn, and up to 17% too large at three O. With semicore potentials, which we tried afterwards, its median miss was 18%. We found none at In or H, or in a film.", "series": "Quadrupole couplings: oxygen vacancies in amorphous InGaZnO₄", "cell": {"name": "cell 6, site 166", "atoms_with_no_defect": "In24 Ga24 Zn24 O96", "side_Å": 12.75, "film's_density_g/cm³": 5.84}, "charge": "+2", "metals_about_the_vacant_site_in_the_perfect_film": "In2GaZn", "atoms_within_4_Å_of_the_defect_or_described_below,_by_their_numbers_in_this_cell,_xyz_in_Å": "the vacant site: 0.00 0.00 0.00; Ga 24: 0.73 1.59 -1.31; O 108: 1.79 0.08 -1.56; Zn 67: 1.99 -1.29 -0.24; O 94: -0.89 2.19 -0.44; In 12: -1.31 -1.97 -0.49; O 117: -1.10 -1.68 1.56; O 129: 0.65 -2.36 -1.14; O 81: 1.65 -1.51 1.64; O 113: 1.06 1.22 2.46; O 73: -2.84 -0.52 -0.60; In 2: -0.73 0.01 2.95; O 79: 1.72 2.72 -0.18; Zn 57: 1.05 -1.30 -2.95; In 0: -2.85 1.74 -1.09; O 111: -2.15 1.36 2.43; Zn 63: 0.41 -2.93 2.01; O 107: 0.41 2.01 -3.04; Ga 46: 2.42 -0.16 2.82; Zn 56: -1.67 2.99 1.47; O 153: -1.61 -2.12 -2.65; Ga 29: 1.60 2.91 1.89; O 152: 3.63 0.56 1.45", "about_this_form": ["A wider search in r²SCAN has since found a lower form at this site and charge."], "nuclei": [{"nucleus": "¹⁷O of atom 108", "is": "the most changed O within 4 Å", "neighbours_(and_how_many_O_each_metal_has)": "Ga at 1.86 Å (4 O), Zn at 1.91 Å (4 O), Zn at 2.10 Å (5 O), Ga at 2.29 Å (5 O)", "from_the_defect_Å": 2.37, "in_the_perfect_film": "Zn at 1.94 Å (5 O), Ga at 1.95 Å (5 O), Ga at 2.02 Å (5 O), Zn at 2.08 Å (5 O)", "moved_from_there_Å": 0.32, "in_the_perfect_film_in_r²SCAN": {"C_Q_MHz": -1.87, "η": 0.14}, "C_Q_MHz": {"r²SCAN": -3.16, "LAK": -3.06, "HSE06": -3.27}, "η": {"r²SCAN": 0.47, "LAK": 0.46, "HSE06": 0.46}}, {"nucleus": "¹¹⁵In of atom 12", "is": "the most changed metal within 4 Å", "neighbours": "O at 2.09, 2.10, 2.11, 2.11 and 2.18 Å; nearest metal In at 3.05 Å", "from_the_defect_Å": 2.42, "in_the_perfect_film": "O at 2.13, 2.13, 2.14, 2.19, 2.20 and 2.21 Å; nearest metal In at 3.14 Å", "moved_from_there_Å": 0.23, "in_the_perfect_film_in_r²SCAN": {"C_Q_MHz": 89, "η": 0.66}, "C_Q_MHz": {"r²SCAN": 140, "LAK": 139, "HSE06": 146}, "η": {"r²SCAN": 0.6, "LAK": 0.6, "HSE06": 0.6}}], "other_atoms_within_4_Å": {"columns": "the atom (and its neighbours), its distance from the defect in Å, C_Q in MHz in the perfect film in r²SCAN, the same here in r²SCAN, LAK and HSE06, and η here in r²SCAN", "rows": ["Ga 24 (4 O, was 5 O) 2.19 -23.1 26.0 26.0 27.0 0.28", "Zn 67 (4 O, was 5 O) 2.38 -19.7 -20.0 -20.2 -20.9 0.87", "O 94 (In2GaZn) 2.40 4.27 4.48 4.21 4.68 0.74", "O 117 (In2GaZn) 2.54 1.40 1.52 1.41 1.65 0.31", "O 129 (InGaZn2) 2.70 2.39 -3.13 -3.01 -3.26 0.96", "O 81 (GaZn3, was InGaZn3) 2.77 -2.76 2.44 2.33 2.47 0.74", "O 113 (In2Ga2) 2.95 -3.47 -3.75 -3.54 -3.91 1.00", "O 73 (In3Ga) 2.95 2.49 2.69 2.56 2.73 0.77", "In 2 (5 O, was 6 O) 3.04 157 327 321 345 0.93", "O 79 (In2Ga2) 3.23 3.68 3.05 2.83 3.24 0.42", "Zn 57 (5 O) 3.39 15.4 15.0 15.3 15.4 0.78", "In 0 (6 O) 3.52 -182 -147 -146 -155 0.56", "O 111 (In2Zn) 3.52 3.94 3.98 3.68 4.17 0.41", "Zn 63 (4 O) 3.58 -18.0 -19.3 -19.6 -20.1 0.70", "O 107 (InGaZn) 3.67 -5.41 -4.75 -4.52 -4.96 0.93", "Ga 46 (6 O) 3.72 11.7 14.9 15.1 15.3 0.41", "Zn 56 (5 O) 3.73 24.6 16.3 16.7 16.5 0.15", "O 153 (In3Ga) 3.75 -2.51 -2.65 -2.55 -2.68 0.70", "Ga 29 (5 O) 3.82 13.8 15.7 16.1 16.4 0.80", "O 152 (InGa2) 3.95 3.89 3.56 3.31 3.74 0.78"]}, "run_times": ["r²SCAN ground state, with core levels and field gradients, in VASP, 2 runs (167 to 168 atoms): 497 to 860 s each on 16 vCPUs (AMD EPYC, Intel Xeon).", "LAK ground state, with core levels and field gradients, in VASP (167 atoms): 875 s on 16 vCPUs (AMD EPYC).", "HSE06 ground state, with core levels and field gradients, in VASP (167 atoms): 3,155 s on 16 vCPUs (AMD EPYC)."]}